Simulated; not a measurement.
{"property": "hyperfine couplings of a paramagnetic defect, as ESR and ENDOR would see them", "host": "monoclinic HfO₂", "formula": "HfO2", "defect": "Ba on a site of Hf next to S on a site of O", "symbol": "Ba_Hf–S_O", "charge": -1, "spin_S": "1/2", "lies_on": "site 2 of O's 2 kinds (3 Hf at a mean 2.08 Å in the crystal)", "method": "Every coupling is calculated by DFT, and not measured, in the plane-wave PAW program VASP 6.6.1 (a patched build), with the tensors as in Szász, Hornos, Marsman and Gali (Phys. Rev. B 88, 075202). Each is under its method's name: the screened hybrid HSE06; DD-PBE0, an unscreened hybrid with a share of 1/ε∞ = 0.22 of exact exchange (with ε∞ from r²SCAN in our DFT code); the meta-GGA r²SCAN; or the GGA PBEsol. With less exact exchange a trapped carrier tends to spread further. The cell has 144 sites, on r²SCAN's lattice from our DFT code, with the Γ point alone, a cutoff of 400 eV and the PAW files Ba_sv, Hf_sv, O and S_GW. The starting structure and the spin came from an earlier search over sites, shapes and spins, in r²SCAN and HSE06 in our DFT code. HSE06 relaxed it at that spin, aiming at forces under 0.05 eV/Å. Each method was then made self-consistent at that one structure and spin, from HSE06's orbitals. The contact term includes VASP's perturbative term for the core's polarisation at O, which VASP finds with a GGA's potential in every method. It leaves out the frozen core's polarisation at Ba, Hf and S. No quadrupole coupling is given for Hf, as the field gradient there depends too much on the PAW file or on spin–orbit coupling. The calculation is scalar-relativistic, with no spin–orbit coupling, and so has no g shift and no orbital term. It has no vibrations either. Nuclear spins, moments and abundances are from EasySpin's table, after Stone (IAEA INDC(NDS)-0658 and 0650).", "lab_check": "For nuclei other than transition-metal guests' own, the method passed its check against 73 measured couplings of 45 centres: HSE06's median error in a coupling's size was 7%, with 65 within 30%. DD-PBE0's was 7%, r²SCAN's 10% and PBEsol's 19%. HSE06's median error in 16 measured quadrupole couplings' sizes was 8%, and 58 of 71 centres had the point group of their source's model. Signs weren't checked, and many of the measured values were read from abstracts or from others' tables. Another 8 measured centres have no finished calculation.", "known_error": "In tests in HSE06 on a few centres, the largest coupling of the atom with the most spin changed by up to 7% in a cell twice as large (5 centres, in SiC, AlN, Si₃N₄ and HfO₂), by up to 3% with a higher cutoff and finer grids (9 centres), and by under 1% when relaxed further (10). In the first two of those tests, weaker couplings changed by up to 11% and 6%. All of those were at the Γ point. For five more centres in smaller cells of InGaZnO₄, In₂O₃ and ZnO, three of them at a mean-value point, the higher cutoff and finer grids changed none by over 4%. In narrower gaps the spin reaches further, and the errors are larger: for Se⁺ in Si, in PBEsol, 512 sites on a mesh changed the nearest Si's coupling by about 20%, and a weaker one by over a factor of two. Each PAW file was tested on a few small radicals or free ions, against all-electron X2C in PySCF in the same functional, with the coupling's operator by our own code. Each isotope below has VASP's error in a for the worst test with s-like spin, and for the worst with pure p or d spin, whose a comes from polarisation alone, where there was such a test. Those errors are percentages of the all-electron HSE06 value, and a positive one lies on the side away from zero. With p or d spin, much of r²SCAN's and PBEsol's difference from HSE06 in a is this error in the core's treatment, so b and the atoms' spins compare the functionals more fairly. The field gradients weren't tested in that way. Quadrupole couplings of B, Zn, Ga, Ge and In may be somewhat off. Searching 61 defects again, with three times the random moves, found a lower state at 7 of their 183 stable charges (4%).", "definitions": "Couplings are for H = S·A·I, with the state's whole spin S, and include the sign of the isotope's magnetic moment. The isotropic part a is the contact term. The axial part b is half of the dipolar principal value of largest size, so an axial tensor has a + 2b along its axis and a − b across it. At g = 2, 28.0 MHz splits a line by 1 mT. Vzz is the electric field gradient's principal value of largest size, and η is |Vxx − Vyy|/|Vzz|. In the methods other than HSE06, b and Vzz are from the principal values whose axes lie nearest to HSE06's. An atom's spin is the net spin, in electrons, of all the space that is nearer to it than to any other atom, so a vacancy's is shared among its neighbours. The parts by angular momentum are those within its PAW sphere, which misses much of a diffuse orbital and can take in some of a neighbour's. Places are in Å from the defect's middle. They and the axes are in the Cartesian frame of the primitive cell below. A small v is a vacancy.", "notes": ["In the search this charge was never the lowest, at any Fermi level in the gap, so it would be seen only out of equilibrium, as after light or irradiation."], "structure_in_HSE06": {"in_words": "One Ba lies on a 7-fold site of Hf, with 6 O at 2.36 to 2.61 Å and 1 S at 2.97 Å. One S lies between the sites, with 6 O at 2.31 to 2.94 Å, 3 Hf at 2.45 to 2.71 Å and 1 Ba at 2.97 Å. A 3-fold site of O is empty, 2.18 Å from the Ba and 1.09 Å from the S. Those two atoms are 2.97 Å apart.", "atoms_as_element_x_y_z_spin": ["Ba -0.35 -0.38 -1.62 0.03", "S 0.07 -0.02 1.30 0.57", "O -0.27 1.46 3.05 0.29", "Hf -1.11 2.12 1.07 0.01", "O 1.77 -1.34 -1.20 0.00", "O 0.73 1.61 -2.31 0.00", "O -1.30 -1.92 -3.21 0.00", "Hf 2.35 -0.82 0.64 0.00", "O -1.76 -2.00 -0.27 0.02", "O 0.99 -2.38 1.21 0.05", "O -1.70 0.91 -3.38 0.00", "O -2.18 1.06 -0.44 0.00", "Hf -1.33 -0.27 3.61 -0.01", "O 0.80 2.94 1.24 0.00", "O -2.56 0.82 2.09 0.00", "O 2.75 0.77 2.02 0.01", "O -2.03 -1.75 2.27 0.00", "O 0.40 -1.34 3.90 0.01"]}, "spin_on_all_atoms_by_element": {"HSE06": {"Ba": 0.03, "Hf": 0.0, "O": 0.41, "S": 0.57}, "DD-PBE0": {"Ba": 0.03, "Hf": 0.0, "O": 0.41, "S": 0.56}, "r²SCAN": {"Ba": 0.03, "Hf": 0.0, "O": 0.42, "S": 0.55}, "PBEsol": {"Ba": 0.03, "Hf": 0.02, "O": 0.44, "S": 0.51}}, "isotopes": {"³³S": {"I": "3/2", "γ/2π_MHz/T": 3.272, "Q_barn": -0.0678, "natural_abundance_percent": 0.76, "tests_on_radicals": {"with s-like spin": {"all_electron_a_in_HSE06_MHz": 230, "VASP's_error_percent": {"HSE06": 1, "r²SCAN": -3, "PBEsol": 3}}, "with pure p spin": {"all_electron_a_in_HSE06_MHz": 34.3, "VASP's_error_percent": {"HSE06": -1, "r²SCAN": -18, "PBEsol": 18}}, "VASP's_error_in_b_in_HSE06_percent": 0}}, "¹³⁷Ba": {"I": "3/2", "γ/2π_MHz/T": 4.763, "Q_barn": 0.245, "natural_abundance_percent": 11.232, "tests_on_radicals": {"with s-like spin": {"all_electron_a_in_HSE06_MHz": 1901, "VASP's_error_percent": {"HSE06": 4, "r²SCAN": -5, "PBEsol": 5}}, "VASP's_error_in_b_in_HSE06_percent": 4}}, "¹⁷O": {"I": "5/2", "γ/2π_MHz/T": -5.774, "Q_barn": -0.0256, "natural_abundance_percent": 0.038, "tests_on_radicals": {"with s-like spin": {"all_electron_a_in_HSE06_MHz": -275, "VASP's_error_percent": {"HSE06": 3, "r²SCAN": 15, "PBEsol": 6}}, "with pure p spin": {"all_electron_a_in_HSE06_MHz": -58.8, "VASP's_error_percent": {"HSE06": 5, "r²SCAN": 69, "PBEsol": 19}}, "VASP's_error_in_b_in_HSE06_percent": 2}}, "¹⁷⁷Hf": {"I": "7/2", "γ/2π_MHz/T": 1.728, "Q_barn": 3.37, "natural_abundance_percent": 18.6, "tests_on_radicals": {"with pure d spin": "none", "with s-like spin": {"all_electron_a_in_HSE06_MHz": 511, "VASP's_error_percent": {"HSE06": 10, "r²SCAN": 10, "PBEsol": 12}}, "VASP's_error_in_b_in_HSE06_percent": -7}}}, "about_the_shells": "No symmetry was imposed on the runs. The approximate point group has those of the crystal's operations that keep the nearby atoms within 0.07 Å (0.2 Å in a flexible network, if its bonds match), and the main spins and their couplings within 15%, in HSE06 or on a mesh if one was run. Spins and tensors are averaged over it, since the supercell and its k-point often have less symmetry than the defect. Where they split like nuclei by more than that, the group found is too low. A shell is the nuclei of one element that lie about as far from the defect's middle and whose principal values match within about 5% of the largest, by symmetry or by chance. Its values are their mean, and its place, neighbours and axis are those of one of them. Only the defect's own atoms, those with the most spin and the most strongly coupled are given, and none that lies nearly as close to the defect's image in the next cell. The values are for one frozen structure, whose spin can be gathered on fewer atoms than ESR finds. A real centre that hops or tunnels between like distortions shows their average, and one on another of the host's sites may differ.", "approximate_point_group": "C1", "shells": [{"nucleus": "³³S", "count": 1, "role": "the defect's own and the one with the most spin in HSE06", "place_Å": "0.07 -0.02 1.30", "neighbours": "2 O at 2.31 to 2.54 Å, 3 Hf at 2.45 to 2.71 Å and 1 Ba at 2.97 Å", "spin_on_each_atom": {"HSE06": 0.567, "DD-PBE0": 0.563, "r²SCAN": 0.55, "PBEsol": 0.514}, "spin_in_its_sphere_in_HSE06": {"s": 0.015, "p": 0.372, "d": 0.004}, "isotropic_a_MHz": {"HSE06": 33.3, "DD-PBE0": 30.4, "r²SCAN": 55.1, "PBEsol": 30.6}, "axial_b_MHz": {"HSE06": 60.6, "DD-PBE0": 60.2, "r²SCAN": 58.2, "PBEsol": 54.5}, "principal_values_in_HSE06_MHz": [154, -27.5, -27.1], "axis_of_b_in_HSE06": "0.19 0.68 0.71", "quadrupole_coupling_eQVzz/h_MHz": {"HSE06": -30.1, "DD-PBE0": -29.9, "r²SCAN": -28.2, "PBEsol": -26.8}, "η_in_HSE06": 0.11}, {"nucleus": "¹³⁷Ba", "count": 1, "role": "the defect's own", "place_Å": "-0.35 -0.38 -1.62", "from_the_nearest_atom_with_the_most_spin_Å": 2.97, "neighbours": "6 O at 2.36 to 2.61 Å and 1 S at 2.97 Å", "spin_on_each_atom": {"HSE06": 0.025, "DD-PBE0": 0.025, "r²SCAN": 0.025, "PBEsol": 0.026}, "spin_in_its_sphere_in_HSE06": {"s": 0.001, "p": 0.01, "d": 0.01}, "isotropic_a_MHz": {"HSE06": 54.1, "DD-PBE0": 53.2, "r²SCAN": 54.7, "PBEsol": 41.6}, "axial_b_MHz": {"HSE06": 19.3, "DD-PBE0": 19.3, "r²SCAN": 20.0, "PBEsol": 19.8}, "principal_values_in_HSE06_MHz": [92.7, 35.1, 34.7], "axis_of_b_in_HSE06": "0.26 0.09 0.96", "quadrupole_coupling_eQVzz/h_MHz": {"HSE06": 107, "DD-PBE0": 106, "r²SCAN": 106, "PBEsol": 102}, "η_in_HSE06": 0.28}, {"nucleus": "¹⁷O", "count": 1, "place_Å": "-0.27 1.46 3.05", "from_the_nearest_atom_with_the_most_spin_Å": 2.31, "neighbours": "3 Hf at 2.06 to 2.25 Å and 1 S at 2.31 Å", "spin_on_each_atom": {"HSE06": 0.288, "DD-PBE0": 0.286, "r²SCAN": 0.282, "PBEsol": 0.27}, "spin_in_its_sphere_in_HSE06": {"s": 0.009, "p": 0.25}, "isotropic_a_MHz": {"HSE06": -61.4, "DD-PBE0": -58.9, "r²SCAN": -72.4, "PBEsol": -42.2}, "core's_part_of_a_in_HSE06_MHz": 41.8, "axial_b_MHz": {"HSE06": -48.7, "DD-PBE0": -48.3, "r²SCAN": -47.4, "PBEsol": -43.3}, "principal_values_in_HSE06_MHz": [-159, -13.2, -12.3], "axis_of_b_in_HSE06": "-0.29 0.62 0.73", "quadrupole_coupling_eQVzz/h_MHz": {"HSE06": -3.14, "DD-PBE0": -3.13, "r²SCAN": -3.08, "PBEsol": -2.85}, "η_in_HSE06": 0.27}, {"nucleus": "¹⁷O", "count": 1, "place_Å": "0.99 -2.38 1.21", "from_the_nearest_atom_with_the_most_spin_Å": 2.54, "neighbours": "3 Hf at 2.10 to 2.15 Å", "spin_on_each_atom": {"HSE06": 0.045, "DD-PBE0": 0.046, "r²SCAN": 0.052, "PBEsol": 0.058}, "spin_in_its_sphere_in_HSE06": {"s": 0.002, "p": 0.036}, "isotropic_a_MHz": {"HSE06": -13.7, "DD-PBE0": -13.3, "r²SCAN": -15.7, "PBEsol": -11.3}, "core's_part_of_a_in_HSE06_MHz": 6.03, "axial_b_MHz": {"HSE06": -7.54, "DD-PBE0": -7.67, "r²SCAN": -8.56, "PBEsol": -8.92}, "principal_values_in_HSE06_MHz": [-28.7, -6.28, -5.96], "axis_of_b_in_HSE06": "-0.55 0.79 -0.29", "quadrupole_coupling_eQVzz/h_MHz": {"HSE06": 1.71, "DD-PBE0": 1.67, "r²SCAN": 1.51, "PBEsol": 1.37}, "η_in_HSE06": 0.72}, {"nucleus": "¹⁷⁷Hf", "count": 1, "place_Å": "-1.33 -0.27 3.61", "from_the_nearest_atom_with_the_most_spin_Å": 2.71, "neighbours": "7 O at 2.05 to 2.24 Å and 1 S at 2.71 Å", "spin_on_each_atom": {"HSE06": -0.006, "DD-PBE0": -0.006, "r²SCAN": -0.006, "PBEsol": -0.004}, "spin_in_its_sphere_in_HSE06": {"d": -0.006}, "isotropic_a_MHz": {"HSE06": -11.4, "DD-PBE0": -11.2, "r²SCAN": -11.3, "PBEsol": -9.52}, "axial_b_MHz": {"HSE06": 0.32, "DD-PBE0": 0.31, "r²SCAN": 0.31, "PBEsol": 0.25}, "principal_values_in_HSE06_MHz": [-12.1, -11.5, -10.8]}, {"nucleus": "¹⁷⁷Hf", "count": 1, "place_Å": "2.35 -0.82 0.64", "from_the_nearest_atom_with_the_most_spin_Å": 2.51, "neighbours": "6 O at 2.00 to 2.22 Å and 1 S at 2.51 Å", "spin_on_each_atom": {"HSE06": 0.004, "DD-PBE0": 0.005, "r²SCAN": 0.003, "PBEsol": 0.008}, "spin_in_its_sphere_in_HSE06": {"d": 0.001}, "isotropic_a_MHz": {"HSE06": -9.06, "DD-PBE0": -8.84, "r²SCAN": -12.1, "PBEsol": -6.84}, "axial_b_MHz": {"HSE06": 0.81, "DD-PBE0": 0.81, "r²SCAN": 0.81, "PBEsol": 0.81}, "principal_values_in_HSE06_MHz": [-10.4, -9.32, -7.45], "axis_of_b_in_HSE06": "0.51 -0.39 0.77"}, {"nucleus": "¹⁷⁷Hf", "count": 1, "place_Å": "1.58 2.36 3.19", "from_the_nearest_atom_with_the_most_spin_Å": 3.39, "neighbours": "7 O at 2.05 to 2.29 Å", "spin_on_each_atom": {"HSE06": -0.005, "DD-PBE0": -0.005, "r²SCAN": -0.004, "PBEsol": -0.002}, "spin_in_its_sphere_in_HSE06": {"d": -0.005}, "isotropic_a_MHz": {"HSE06": -9.28, "DD-PBE0": -9.05, "r²SCAN": -9.67, "PBEsol": -7.99}, "axial_b_MHz": {"HSE06": -0.34, "DD-PBE0": -0.33, "r²SCAN": -0.36, "PBEsol": -0.28}, "principal_values_in_HSE06_MHz": [-9.96, -9.15, -8.73], "axis_of_b_in_HSE06": "0.67 0.72 0.16"}, {"nucleus": "¹⁷O", "count": 1, "place_Å": "2.75 0.77 2.02", "from_the_nearest_atom_with_the_most_spin_Å": 2.89, "neighbours": "4 Hf at 2.14 to 2.29 Å", "spin_on_each_atom": {"HSE06": 0.012, "DD-PBE0": 0.012, "r²SCAN": 0.013, "PBEsol": 0.014}, "spin_in_its_sphere_in_HSE06": {"s": 0.001, "p": 0.009}, "isotropic_a_MHz": {"HSE06": -5.9, "DD-PBE0": -5.8, "r²SCAN": -6.39, "PBEsol": -5.13}, "core's_part_of_a_in_HSE06_MHz": 1.46, "axial_b_MHz": {"HSE06": -2.03, "DD-PBE0": -2.05, "r²SCAN": -2.26, "PBEsol": -2.27}, "principal_values_in_HSE06_MHz": [-9.96, -3.94, -3.79], "axis_of_b_in_HSE06": "0.95 0.25 0.17", "quadrupole_coupling_eQVzz/h_MHz": {"HSE06": -1.11, "DD-PBE0": -1.11, "r²SCAN": -1.08, "PBEsol": -1.02}, "η_in_HSE06": 0.39}], "agreement_between_methods": {"about": "Each is against HSE06. The overlap is 1 − Σ|s − s′|/Σ(|s| + |s′|) over all atoms, and is 1 where their spins are the same. The counts and the mean are over the shells above that have a principal value of 5 MHz or more in HSE06, and the mean is of the changes' sizes, in the principal value whose axis lies nearest to that of HSE06's largest. DD-PBE0 has nearly HSE06's share of exact exchange in this host, so their agreement is little test.", "DD-PBE0": {"overlap_of_the_atoms'_spins": 0.99, "shells_with_the_same_sign_of_a": "8 of 8", "same_strongest_shell": true, "mean_change_in_the_largest_principal_value_percent": 2}, "r²SCAN": {"overlap_of_the_atoms'_spins": 0.97, "shells_with_the_same_sign_of_a": "8 of 8", "same_strongest_shell": false, "mean_change_in_the_largest_principal_value_percent": 10}, "PBEsol": {"overlap_of_the_atoms'_spins": 0.93, "shells_with_the_same_sign_of_a": "8 of 8", "same_strongest_shell": false, "mean_change_in_the_largest_principal_value_percent": 13}}, "host_crystal": {"space_group": "P2_1/c", "primitive_cell_Å": ["5.1136 0.0000 -0.0068", "0.0000 5.1816 0.0000", "-0.8647 0.0000 5.2237"], "supercell_matrix": [[-1, 2, -1], [1, 2, 1], [2, -1, -1]], "nearest_image_Å": 12.4}, "run_times": ["a rough start in PBEsol or PBEsol+U, an HSE06 relaxation, and the couplings in HSE06 and then in the three other methods, in VASP (144 atoms): 9,992 s on 16 vCPUs (AMD EPYC)."]}